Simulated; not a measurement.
{"formula": "Pd5GaAs", "space_group": "P4/mmm", "property": "shifts of the vibrations at Γ with pressure", "method": {"name": "harmonic modes at Γ, from force constants by perturbation theory in r²SCAN, in cells with 2% less and more volume, with the shape and atoms relaxed", "program": "The DFT code, with our own scripts for the modes and their slopes", "known_error": "In our only test on a metal, Sb, the slope was nearly twice the measured one, while in 14 insulators without moments, half of 62 measured slopes, all under 10 cm⁻¹ per GPa, were met within 0.4."}, "notes": ["A Grüneisen parameter is −d ln ν/d ln V, and a slope is that times the frequency over the bulk modulus, both at zero pressure and 0 K.", "In our tests, two codes' Grüneisen parameters differed by up to 0.15 for lines above 170 cm⁻¹, and mostly by up to 0.4 for those from 90 to 150, and none under 90 was compared. For a line near 90 cm⁻¹ that pressure softens fast, they were −5.9 and −4.4.", "In our tests on 20 non-magnetic metals in r²SCAN, 1.5 times the k-points along each axis changed the highest line's Grüneisen parameter by 3% or less in 18, and by 10 and 14% in the other two.", "The k-points can move a metal's low modes far: in our tests a denser mesh raised one by half in one metal, and made a large imaginary one real in another."], "caution": "Some of these results are doubtful; see the notes after them.", "structure": {"cell": {"a": 3.957, "c": 6.889}, "sites": [["Pd", "1a", 0, 0, 0], ["Pd", "4i", 0, 0.5, 0.2786], ["Ga", "1c", 0.5, 0.5, 0], ["As", "1b", 0, 0, 0.5]], "relaxed_in": "r²SCAN", "starting_structure": "a calculated one from the Materials Project"}, "values": {"highest_mode_slope_cm-1_per_GPa": 3.6, "highest_mode_gruneisen_parameter": 2.53, "least_gruneisen_parameter_of_modes_from_50_cm-1": 2.22, "modes": [{"frequency_cm-1": 82, "symmetry": "Eg", "allowed_in": "Raman", "gruneisen_parameter": 2.5, "slope_cm-1_per_GPa": 1.2, "kinetic_energy_and_motion": "Pd 100%"}, {"frequency_cm-1": 103, "symmetry": "Eu", "allowed_in": "infrared", "gruneisen_parameter": 3.6, "slope_cm-1_per_GPa": 2.2, "kinetic_energy_and_motion": "Ga 82%"}, {"frequency_cm-1": 117, "symmetry": "B2u", "allowed_in": "neither Raman nor infrared", "gruneisen_parameter": 2.5, "slope_cm-1_per_GPa": 1.8, "kinetic_energy_and_motion": "Pd 100%"}, {"frequency_cm-1": 125, "symmetry": "Eu", "allowed_in": "infrared", "gruneisen_parameter": 2.4, "slope_cm-1_per_GPa": 1.8, "kinetic_energy_and_motion": "Pd 100%"}, {"frequency_cm-1": 131, "symmetry": "A2u", "allowed_in": "infrared", "gruneisen_parameter": 3.1, "slope_cm-1_per_GPa": 2.4, "kinetic_energy_and_motion": "Ga 83%, Pd 16%"}, {"frequency_cm-1": 132, "symmetry": "B1g", "allowed_in": "Raman", "gruneisen_parameter": 2.6, "slope_cm-1_per_GPa": 2.1, "kinetic_energy_and_motion": "Pd 100%"}, {"frequency_cm-1": 146, "symmetry": "A1g", "allowed_in": "Raman", "gruneisen_parameter": 2.6, "slope_cm-1_per_GPa": 2.3, "kinetic_energy_and_motion": "Pd 100%"}, {"frequency_cm-1": 158, "symmetry": "Eu", "allowed_in": "infrared", "gruneisen_parameter": 2.4, "slope_cm-1_per_GPa": 2.2, "kinetic_energy_and_motion": "As 47%, Pd 45%"}, {"frequency_cm-1": 202, "symmetry": "Eg", "allowed_in": "Raman", "gruneisen_parameter": 2.36, "slope_cm-1_per_GPa": 2.8, "kinetic_energy_and_motion": "Pd 100%"}, {"frequency_cm-1": 203, "symmetry": "A2u", "allowed_in": "infrared", "gruneisen_parameter": 2.22, "slope_cm-1_per_GPa": 2.7, "kinetic_energy_and_motion": "Pd 90%"}, {"frequency_cm-1": 234, "symmetry": "A2u", "allowed_in": "infrared", "gruneisen_parameter": 2.32, "slope_cm-1_per_GPa": 3.2, "kinetic_energy_and_motion": "As 84%; stretches Pd–As"}, {"frequency_cm-1": 241, "symmetry": "Eu", "allowed_in": "infrared", "gruneisen_parameter": 2.53, "slope_cm-1_per_GPa": 3.6, "kinetic_energy_and_motion": "Pd 68%, As 32%; stretches Pd–As"}], "bulk_modulus_GPa": 168, "percent_change_of_axes_for_1_percent_of_volume": {"a": 0.34, "c": 0.33}}, "ground_state": {"method": "r²SCAN", "program": "dft", "energy_above_hull_meV_per_atom": 0, "magnetic_order": "none"}, "notes_on_the_results": {"notes": ["If it's really a metal, free electrons largely hide the infrared lines.", "Its harmonic spectrum, by frozen waves, has a mode of 21i cm⁻¹ at A, so the crystal may distort at 0 K, and all of this is for the undistorted structure."]}, "run_times": {"this_property": ["r²SCAN relaxation in a fixed cell, 5 runs (7 atoms, 810 k-points): from 6 s (1 step) to 11 s (3 steps) on 16 vCPUs (AMD EPYC), summing to 42 s.", "r²SCAN DFPT Γ-point phonons with their ground state, 3 runs (7 atoms, 810 k-points): 6.6 to 8.7 min each on 16 vCPUs (AMD EPYC), summing to 23 min.", "Together these used 6.3 vCPU-hours."]}}